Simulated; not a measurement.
{"material": "amorphous SiO₂/largely crystalline HfO₂ with an oxide layer of 50% Lu and 50% V", "family": "dipole layers between amorphous silica and largely crystalline hafnia", "design": {"dopant": "V", "codopant": "Lu", "share": 50}, "added_cations_1e14_per_cm2": {"Lu": 3.63, "V": 3.63}, "method": "Learned potentials made this structure. NEP89 quenched the two films, and PET-MAD relaxed them, and then, with every mass set to 25 u, melted the middle of the stack at 5000 K, held it at 3200 K for 4.5 ps, cooled it to 1400 K in 9 ps and then to 100 K, and relaxed it. r²SCAN at 500 eV (PAW, Γ point, dipole correction) then relaxed it for up to 12 steps, towards 0.12 eV/Å. Atoms tagged 0 stayed where the potentials put them, and those tagged 2 moved as one body. The undoped stacks' and crystalline oxides' values were calculated beforehand in the DFT code, with the same PAW files. A threshold shift is the vacuum step of a blank, which is the same stack with a layer of HfO₂, less this stack's.", "check_against_measurements": "This method missed its check: for six elements, differences between mean shifts were 0.32 V off, where 0.25 was allowed and predicting no change gives 0.44. That supports a large change's direction, and not its size. The other quantities are unchecked. No measured shift was compared for Lu. No measured shift was compared for V.", "limits": "There is no silicon channel, gate metal or fixed charge, and the layer was put at the interface by hand. The potentials have no explicit long-range electrostatics. PET-MAD's energies favour large dipoles more than r²SCAN's do, so it probably exaggerates differences between layers. The slab's free faces can set its gap. The melt's height is fixed by an assumed volume for each oxide, which the added thickness mostly repeats.", "note": "This is one small glass. Its step scatters from glass to glass by 0.6 to 1.2 V, depending on the layer, so only the mean of many is a prediction. A state's shares are as the DFT code divides it among the atoms, and another division would give other shares.", "zero_of_the_shifts": "The blank only adds HfO₂ to HfO₂, which should shift nothing, yet its vacuum step lies 0.26 ± 0.05 V from that of the stack with no layer, for an unknown cause. So the zero of these shifts is unsure by about that much, and those from the blank were mostly more negative than the measured ones. This layer's mean shift is negative from the blank and positive from the stack with no layer, so the calculation doesn't show which way it moves a threshold.", "threshold_shift_of_all_cells_V": {"mean": -0.132, "standard_error": 0.076, "cells": 128, "mean_from_the_stack_with_no_layer": 0.132}, "r2SCAN": {"vacuum_step_hafnia_less_silica_eV": -1.278, "slab_gap_eV": 2.103, "highest_filled_state_shares": {"Si": 0.01, "O": 0.93, "Hf": 0.03, "Lu": 0.03, "V": 0.01}, "lowest_empty_state_shares": {"Si": 0.0, "O": 0.28, "Hf": 0.03, "Lu": 0.01, "V": 0.68}, "threshold_shift_V": 0.657, "largest_force_left_eV_per_angstrom": 0.097, "dopants": {"Lu": {"effective_coordination_number": 5.64, "oxygen_bond_angstrom": 2.223, "share_of_its_oxygens_on_Si": 0.48, "share_of_its_oxygens_on_Hf": 0.71}, "V": {"effective_coordination_number": 3.89, "oxygen_bond_angstrom": 1.728, "share_of_its_oxygens_on_Si": 0.12, "share_of_its_oxygens_on_Hf": 0.76}}, "Si_O_Si_bridges": 41, "oxygens_on_one_Si": 14, "O_O_bonds": 0}, "structure_from_the_learned_potentials": {"cell_angstrom": [10.5, 10.5, 30.0], "elements": "Si O O Si Si O O O O Si O O O Si O Si O Si O O O O Si O Si Si Si Si O O Si O O O Si Si Si Si O O O O Si O O O Si O O O O O O O O Si O O O O O O O O O Si O Si O Si O Si O O O Hf O O Hf O Hf Hf Hf O O Hf Hf O Hf O O O Hf O Hf O O O O O Hf Hf O O Hf O Hf O O O O O O Hf Hf O O Hf O O O O O Hf O Hf O O O Hf O Hf O O O Hf Hf O O Hf O O O O O O Lu Lu O Lu V V O O O Lu O O O O V O V O O O O O", "tags": "011110101110101011011100011100110011010010000101001111111101111000100001212211212121211222211211112122212211112111122122121122222212211212112121111111111111111111111111", "positions_angstrom": [[6.169, 8.598, 8.77], [0.734, 10.131, 11.623], [9.779, 3.224, 9.824], [9.673, 10.017, 11.21], [1.044, 4.78, 14.843], [3.147, 6.063, 7.011], [3.382, 5.738, 11.377], [7.966, 6.501, 6.268], [5.424, 8.338, 10.227], [7.766, 5.883, 12.006], [10.407, 8.732, 18.885], [3.481, 0.656, 8.431], [4.923, 6.613, 15.915], [1.668, 5.991, 7.701], [5.733, 10.057, 12.353], [1.436, 3.488, 6.402], [1.943, 8.909, 13.631], [1.44, 2.345, 13.047], [7.749, 8.847, 8.962], [1.053, 1.185, 14.058], [4.89, 1.306, 10.445], [1.447, 7.514, 11.654], [9.06, 3.06, 6.748], [9.16, 4.525, 7.392], [2.323, 1.757, 8.618], [10.083, 3.954, 11.226], [4.645, 5.093, 12.277], [1.93, 6.195, 10.776], [2.502, 4.258, 5.389], [5.231, 5.897, 5.611], [8.601, 7.699, 9.719], [8.678, 4.543, 11.733], [0.892, 1.212, 9.14], [1.892, 6.64, 9.181], [4.795, 8.85, 11.661], [10.279, 3.591, 17.243], [6.396, 6.218, 6.755], [1.908, 9.081, 12.021], [6.425, 4.864, 7.692], [9.197, 1.808, 7.781], [6.189, 5.528, 12.142], [5.918, 7.503, 7.611], [6.14, 3.351, 7.115], [2.119, 2.193, 7.066], [5.834, 2.175, 8.185], [2.911, 2.838, 9.71], [3.899, 4.96, 6.038], [3.298, 9.47, 11.312], [10.445, 3.09, 5.807], [4.702, 3.563, 6.366], [4.384, 5.134, 13.908], [2.727, 1.892, 12.146], [0.738, 5.122, 11.097], [0.152, 2.752, 12.146], [4.559, 7.755, 12.801], [3.801, 2.391, 11.026], [4.639, 3.571, 11.713], [9.153, 0.588, 10.13], [7.493, 2.953, 6.233], [4.575, 4.064, 16.42], [7.712, 6.755, 10.635], [9.636, 8.497, 10.654], [9.989, 9.167, 14.23], [9.209, 6.753, 8.599], [0.376, 6.528, 6.781], [5.028, 0.92, 8.849], [8.541, 10.302, 12.338], [9.854, 1.72, 9.264], [5.696, 10.062, 8.349], [9.309, 6.097, 7.151], [1.32, 4.409, 7.762], [5.233, 5.082, 15.344], [7.413, 9.923, 22.793], [5.639, 9.315, 16.608], [2.16, 2.187, 24.559], [5.664, 3.558, 23.084], [7.64, 7.657, 16.279], [8.145, 10.45, 17.459], [3.915, 6.142, 24.186], [2.396, 8.5, 20.79], [2.163, 3.557, 23.086], [8.792, 9.273, 15.741], [9.163, 8.809, 23.086], [3.248, 0.714, 20.593], [5.666, 4.997, 24.61], [7.47, 2.074, 20.44], [0.352, 7.186, 20.356], [7.412, 7.397, 22.602], [0.415, 6.144, 24.186], [0.41, 7.396, 22.602], [9.163, 7.438, 24.559], [5.591, 2.989, 20.886], [8.346, 5.774, 16.092], [5.665, 10.247, 24.609], [0.238, 2.487, 20.426], [1.144, 4.048, 16.337], [5.613, 8.617, 21.037], [9.158, 6.146, 20.344], [2.16, 7.437, 24.561], [4.318, 7.657, 18.894], [2.162, 8.808, 23.088], [7.415, 6.143, 24.186], [3.908, 7.396, 22.603], [0.644, 2.998, 18.511], [0.413, 0.894, 24.184], [0.413, 9.921, 22.796], [8.624, 9.751, 19.386], [6.823, 4.803, 15.152], [9.516, 1.015, 20.032], [1.773, 3.714, 13.869], [0.409, 2.145, 22.6], [5.807, 5.762, 20.411], [9.968, 5.134, 14.703], [7.528, 1.643, 16.75], [7.4, 6.99, 20.587], [9.163, 10.247, 24.61], [3.907, 2.145, 22.6], [5.946, 7.531, 17.516], [0.415, 4.673, 22.797], [2.164, 10.246, 24.61], [1.813, 5.903, 20.812], [5.661, 2.188, 24.555], [9.321, 2.523, 16.5], [3.669, 6.3, 20.341], [2.166, 4.995, 24.611], [3.914, 0.894, 24.184], [9.16, 2.188, 24.555], [3.914, 4.672, 22.796], [5.661, 7.438, 24.558], [9.164, 3.559, 23.084], [6.808, 5.699, 17.679], [7.414, 0.895, 24.182], [3.913, 9.921, 22.796], [9.115, 3.402, 20.941], [10.018, 7.349, 16.154], [5.663, 8.809, 23.085], [1.584, 10.3, 15.34], [7.409, 2.148, 22.599], [2.243, 3.117, 20.904], [4.044, 9.348, 20.066], [9.164, 4.997, 24.61], [9.056, 8.632, 21.021], [7.414, 4.674, 22.794], [6.995, 0.281, 20.062], [9.402, 4.889, 17.518], [7.314, 8.172, 18.963], [2.91, 3.104, 17.291], [3.501, 7.641, 14.629], [8.523, 6.698, 13.152], [10.485, 7.234, 13.72], [0.674, 7.991, 17.333], [3.773, 2.277, 20.59], [0.066, 9.876, 16.63], [7.218, 2.682, 18.515], [7.249, 8.708, 14.015], [5.649, 4.276, 18.742], [2.085, 8.358, 16.429], [3.684, 9.853, 15.172], [3.653, 4.923, 18.972], [5.485, 1.44, 16.491], [7.166, 10.162, 13.377], [7.665, 0.557, 14.888], [4.444, 0.062, 16.636], [2.63, 1.18, 16.478], [4.125, 2.43, 18.94], [1.786, 6.198, 14.595], [1.111, 6.732, 18.357], [3.976, 10.265, 18.261]]}, "structure_after_r2SCAN": {"cell_angstrom": [10.5, 10.5, 30.0], "elements": "Si O O Si Si O O O O Si O O O Si O Si O Si O O O O Si O Si Si Si Si O O Si O O O Si Si Si Si O O O O Si O O O Si O O O O O O O O Si O O O O O O O O O Si O Si O Si O Si O O O Hf O O Hf O Hf Hf Hf O O Hf Hf O Hf O O O Hf O Hf O O O O O Hf Hf O O Hf O Hf O O O O O O Hf Hf O O Hf O O O O O Hf O Hf O O O Hf O Hf O O O Hf Hf O O Hf O O O O O O Lu Lu O Lu V V O O O Lu O O O O V O V O O O O O", "tags": "011110101110101011011100011100110011010010000101001111111101111000100001212211212121211222211211112122212211112111122122121122222212211212112121111111111111111111111111", "positions_angstrom": [[6.169, 8.598, 8.77], [0.735, 10.146, 11.697], [9.85, 3.237, 9.807], [9.71, 9.989, 11.172], [1.269, 4.594, 14.694], [3.147, 6.063, 7.011], [3.39, 5.69, 11.287], [7.966, 6.501, 6.268], [5.427, 8.29, 10.202], [7.777, 5.786, 12.069], [10.655, 8.436, 18.625], [3.481, 0.656, 8.431], [5.056, 6.428, 15.778], [1.668, 5.991, 7.701], [5.649, 10.029, 12.314], [1.436, 3.488, 6.402], [2.012, 8.875, 13.662], [1.535, 2.221, 12.986], [7.749, 8.847, 8.962], [1.21, 1.113, 14.08], [4.927, 1.274, 10.434], [1.467, 7.493, 11.662], [9.06, 3.06, 6.748], [9.16, 4.525, 7.392], [2.323, 1.757, 8.618], [10.126, 3.904, 11.242], [4.657, 5.053, 12.171], [1.937, 6.186, 10.761], [2.502, 4.258, 5.389], [5.231, 5.897, 5.611], [8.668, 7.74, 9.717], [8.699, 4.482, 11.701], [0.892, 1.212, 9.14], [1.892, 6.64, 9.181], [4.765, 8.807, 11.614], [10.423, 3.403, 17.033], [6.396, 6.218, 6.755], [1.903, 9.074, 12.062], [6.425, 4.864, 7.692], [9.197, 1.808, 7.781], [6.196, 5.485, 11.94], [5.918, 7.503, 7.611], [6.14, 3.351, 7.115], [2.119, 2.193, 7.066], [5.834, 2.175, 8.185], [2.936, 2.84, 9.686], [3.899, 4.96, 6.038], [3.267, 9.416, 11.276], [10.445, 3.09, 5.807], [4.702, 3.563, 6.366], [4.432, 5.073, 13.79], [2.757, 1.717, 12.039], [0.724, 5.149, 11.168], [0.217, 2.697, 12.147], [4.562, 7.656, 12.697], [3.82, 2.336, 10.987], [4.633, 3.516, 11.678], [9.164, 0.648, 10.187], [7.493, 2.953, 6.233], [4.616, 3.874, 16.264], [7.985, 6.9, 10.896], [9.85, 8.581, 10.395], [9.806, 8.768, 13.785], [9.209, 6.753, 8.599], [0.376, 6.528, 6.781], [5.028, 0.92, 8.849], [8.422, 10.063, 12.153], [9.854, 1.72, 9.264], [5.696, 10.062, 8.349], [9.309, 6.097, 7.151], [1.32, 4.409, 7.762], [5.287, 4.887, 15.202], [7.685, 9.465, 22.608], [5.924, 9.106, 16.447], [2.431, 1.729, 24.373], [5.935, 3.101, 22.898], [7.832, 7.384, 16.045], [8.403, 10.141, 17.303], [4.187, 5.684, 24.001], [2.674, 8.109, 20.615], [2.435, 3.099, 22.9], [8.968, 8.996, 15.478], [9.434, 8.351, 22.9], [3.551, 0.32, 20.426], [5.937, 4.539, 24.424], [7.727, 1.702, 20.26], [0.588, 6.818, 20.106], [7.683, 6.939, 22.416], [0.687, 5.686, 24.001], [0.682, 6.938, 22.416], [9.434, 6.98, 24.374], [5.856, 2.585, 20.73], [8.43, 5.521, 15.626], [5.936, 9.789, 24.423], [0.484, 2.122, 20.223], [1.319, 3.862, 16.179], [5.89, 8.173, 20.855], [9.422, 5.767, 20.096], [2.432, 6.979, 24.376], [4.567, 7.292, 18.728], [2.434, 8.35, 22.902], [7.686, 5.686, 24.0], [4.179, 6.938, 22.417], [0.75, 2.875, 18.366], [0.685, 0.436, 23.998], [0.685, 9.464, 22.61], [8.85, 9.401, 19.192], [6.836, 4.499, 14.92], [9.781, 0.654, 19.806], [2.041, 3.586, 13.707], [0.681, 1.687, 22.414], [6.089, 5.367, 20.205], [10.196, 4.834, 14.419], [7.807, 1.336, 16.603], [7.662, 6.611, 20.382], [9.435, 9.789, 24.424], [4.178, 1.687, 22.415], [6.182, 7.265, 17.327], [0.686, 4.215, 22.611], [2.435, 9.788, 24.424], [2.051, 5.553, 20.549], [5.932, 1.731, 24.369], [9.586, 2.215, 16.338], [3.934, 5.962, 20.195], [2.438, 4.538, 24.425], [4.185, 0.437, 23.999], [9.432, 1.731, 24.37], [4.185, 4.214, 22.61], [5.932, 6.98, 24.372], [9.435, 3.101, 22.898], [6.927, 5.414, 17.402], [7.686, 0.437, 23.997], [4.184, 9.463, 22.61], [9.37, 3.006, 20.783], [10.253, 7.129, 15.86], [5.934, 8.351, 22.9], [1.888, 10.289, 15.369], [7.68, 1.69, 22.413], [2.499, 2.71, 20.704], [4.326, 8.977, 19.907], [9.436, 4.539, 24.424], [9.34, 8.236, 20.813], [7.686, 4.216, 22.608], [7.238, -0.096, 19.906], [9.472, 4.664, 17.121], [7.576, 7.815, 18.774], [3.018, 3.037, 17.358], [3.608, 7.514, 14.569], [8.408, 6.305, 13.464], [10.585, 6.927, 13.518], [0.872, 7.697, 17.106], [4.057, 1.891, 20.402], [0.239, 9.631, 16.268], [7.479, 2.377, 18.371], [7.089, 8.499, 13.84], [5.916, 3.952, 18.513], [2.337, 8.209, 16.395], [3.925, 9.753, 15.089], [3.883, 4.546, 18.85], [5.761, 1.245, 16.393], [7.124, 9.976, 13.281], [7.831, 0.3, 14.754], [4.751, -0.143, 16.551], [2.861, 1.045, 16.568], [4.409, 2.082, 18.769], [1.932, 6.057, 14.494], [1.257, 6.366, 18.073], [4.273, 9.936, 18.149]]}, "run_times": ["melt and quench of 2 cells with the learned potential PET-MAD, 64 runs (168 atoms): 2,407 to 5,410 s each on 4 vCPUs (AMD EPYC, Intel Xeon).", "r²SCAN relaxation, 128 runs (168 atoms): 108 to 1,601 s each on 16 vCPUs (AMD EPYC, Intel Xeon).", "HSE06 single point, 4 runs (168 atoms): 664 to 1,218 s each on 16 vCPUs (AMD EPYC, Intel Xeon)."]}